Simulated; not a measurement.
{"formula": "C28H22CuN8O6", "space_group": "P-1", "property": "band gap and magnetic moments under pressure", "method": {"name": "r²SCAN+rVV10, from cells of slightly less and more volume with the shape and atoms relaxed, at 0 K", "program": "dft", "known_error": "In our tests of r²SCAN on nine mostly stiff crystals without moments, the gap's dE/d ln V was on average 1.0 eV from the measured one and its dE/dP 7 meV per GPa, though a soft crystal's error per GPa can be many times that, and those tests say nothing of a magnet's slopes."}, "notes": ["Its molecules, chains or layers are only weakly bound to one another, so the modulus, and any slope per GPa, is rough.", "The remaining notes are on the crystal's structure and ground state.", "r²SCAN binds monovalent Cu in oxides too weakly against divalent Cu and the metal, by about 0.1 eV for each Cu atom in our test against measurement. So it makes Cu₂O unstable against CuO and Cu, though the real one is stable.", "Without a U, the gap in r²SCAN+rVV10 of a compound with moments on an open d shell can be several times too narrow.", "r²SCAN+rVV10 can choose the wrong magnetic order, or give one to a crystal that really has none."], "caution": "Some of these results are doubtful; see the notes after them.", "values": {"gap_slope_with_pressure_meV_per_GPa": -32.3, "gap_slope_with_log_volume_eV": 0.45, "least_direct_gap_slope_with_log_volume_eV": 1.05, "log_moment_slope_with_log_volume": null, "hydrostatic_bulk_modulus_GPa": 14.0}, "structure": {"cell": {"a": 6.569, "b": 8.713, "c": 10.794, "alpha": 99.99, "beta": 97.33, "gamma": 93.04}, "sites": [["Cu", "1a", 0, 0, 0], ["C", "2i", 0.0975, 0.6912, 0.3893], ["C", "2i", 0.1077, 0.1552, 0.2631], ["C", "2i", 0.1187, 0.2959, 0.4821], ["C", "2i", 0.22, 0.2475, 0.3709], ["C", "2i", 0.2324, 0.2099, 0.8869], ["C", "2i", 0.2727, 0.7146, 0.3234], ["C", "2i", 0.3151, 0.5996, 0.2248], ["C", "2i", 0.3874, 0.152, 0.1538], ["C", "2i", 0.395, 0.237, 0.8068], ["C", "2i", 0.4026, 0.852, 0.3593], ["C", "2i", 0.4252, 0.2937, 0.3669], ["C", "2i", 0.4329, 0.1236, 0.7054], ["C", "2i", 0.481, 0.6233, 0.1619], ["C", "2i", 0.5089, 0.244, 0.2569], ["O", "2i", 0.1374, 0.6179, 0.8941], ["O", "2i", 0.1612, 0.3232, 0.9506], ["O", "2i", 0.1828, 0.0665, 0.8897], ["N", "2i", 0.0548, 0.4234, 0.653], ["N", "2i", 0.0609, 0.7743, 0.4986], ["N", "2i", 0.1884, 0.1096, 0.156], ["N", "2i", 0.1946, 0.4172, 0.5723], ["H", "2i", 0.0518, 0.8819, 0.7377], ["H", "2i", 0.034, 0.6581, 0.9465], ["H", "2i", 0.0759, 0.5045, 0.7364], ["H", "2i", 0.1688, 0.5207, 0.9243], ["H", "2i", 0.2195, 0.491, 0.1969], ["H", "2i", 0.333, 0.0169, 0.6772], ["H", "2i", 0.333, 0.7232, 0.7512], ["H", "2i", 0.3691, 0.9396, 0.4367], ["H", "2i", 0.4495, 0.1113, 0.0669], ["H", "2i", 0.4865, 0.4678, 0.9127], ["H", "2i", 0.5174, 0.3676, 0.4476]], "relaxed_in": "r²SCAN+rVV10", "starting_structure": "a measured one from the Crystallography Open Database"}, "ground_state": {"method": "r²SCAN+rVV10", "program": "dft", "energy_above_hull_meV_per_atom": 209, "band_gap_eV": 1.76, "magnetic_order": "ferromagnetic", "kind_of_order_is_decided_in_this_method": false}, "notes_on_the_results": {"notes": ["With 2% less and more volume (steps of 0.02 in ln V), and the shape and atoms relaxed, in the same magnetic order, the pressure changes by +0.31 and −0.25 GPa, which is a bulk modulus of 14.0 GPa. Each 1% of volume changes a by 0.43%, b by 0.48% and c by 0.11%, and the angles too.", "The r²SCAN+rVV10 gap changes by −10 meV when squeezed and by +8 meV when stretched, so dE/d ln V is 0.45 eV and dE/dP is −32.3 meV per GPa.", "The least direct gap changes by −21 meV when squeezed and by +21 meV when stretched, so its dE/d ln V is 1.05 eV and its dE/dP is −75.5 meV per GPa.", "The moments are too weak for a slope, at 0.019 μB per atom. From the squeezed cell to the stretched one, the integral of the spin density's size is 0.019, 0.019 and 0.019 μB per atom.", "A slope of under 1 eV in the volume is within the method's error, so even its sign is unsure.", "The remaining notes are on the crystal's structure and ground state.", "Its volume ends 8% smaller than in the measured structure from which it began. The calculation leaves out thermal and zero-point expansion.", "The magnetic order is undecided, since the lowest states are too close to rank with confidence."]}, "run_times": {"this_property": ["r²SCAN+rVV10 relaxation in a fixed cell, 11 runs (65 atoms, 72 k-points, spin-polarised): from 62 s (4 steps) to 7.2 min (8 steps) on 16 vCPUs, summing to 38 min.", "r²SCAN+rVV10 single point with band energies, 3 runs (65 atoms, 72 k-points, spin-polarised): from 64 s (bands at 38 k-points) to 2.5 min (bands at 37 k-points) on 16 vCPUs (Intel Xeon), summing to 4.8 min.", "Together these used 11 vCPU-hours."]}}